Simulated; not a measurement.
{"formula": "Rh6IrPt5", "space_group": "Immm", "property": "relaxed structure and formation energy", "method": {"name": "r²SCAN", "program": "our DFT code", "known_error": "On alloys and other crystals with few anions or none in our tests, it missed measured formation enthalpies by 0.05 eV per atom and volumes by 1.5% on average. Its competing phases and elements may have used any of our builds. Put on one zero, their energies agreed within 0.13 meV per atom in nine of ten, but about one magnetic run in fifty ended in another state."}, "notes": ["A learned potential took the relaxation's first steps, and DFT finished it. No distortion of lower symmetry was looked for, except any that an order of spins or orbitals brings, so the crystal may be unstable against one.", "The values with spin–orbit coupling rest on a further run, with no atom moved. All the others leave it out. In our tests on six compounds, our DFT code and VASP differed by 0.01 eV per atom on average in the coupling's effect on the formation energy.", "The hull is built from a list of measured and predicted phases of these elements, in the same method. Most of those were relaxed by a learned potential and then loosely by DFT, which in a few left the potential's cell as it was.", "In our tests the cohesive energies of 22 transition metals missed by 0.4 eV per atom on average, and a compound carries its elements' errors in proportion.", "The states at the Fermi level are averaged over about 0.1 eV.", "A label such as Rh1 counts that element's sites, in the structure's order.", "The formation energy is relative to fcc Rh, fcc Ir and fcc Pt.", "Our list of phases has no other structure of this formula, so none was compared."], "structure": {"cell": {"a": 3.856, "b": 7.728, "c": 11.598}, "sites": [["Rh", "4g", 0, 0.2458, 0], ["Rh", "8l", 0, 0.2517, 0.3349], ["Ir", "2b", 0, 0.5, 0.5], ["Pt", "2c", 0.5, 0.5, 0], ["Pt", "4i", 0, 0, 0.165], ["Pt", "4j", 0.5, 0, 0.3338]], "relaxed_in": "r²SCAN", "before_relaxation": {"source": "a calculated one from the Alexandria database", "space_group": "Immm", "cell": {"a": 3.891, "b": 7.809, "c": 11.689}, "sites": [["Rh", "4g", 0, 0.2457, 0], ["Rh", "8l", 0, 0.2516, 0.3348], ["Ir", "2b", 0, 0.5, 0.5], ["Pt", "2c", 0.5, 0.5, 0], ["Pt", "4i", 0, 0, 0.165], ["Pt", "4j", 0.5, 0, 0.3338]]}}, "values": {"formation_energy_eV_per_atom": -0.021, "energy_above_hull_meV_per_atom": 16, "cohesive_energy_eV_per_atom": 5.7, "band_gap_eV": 0.0, "states_at_fermi_level_per_eV_per_atom": 1.48, "unenhanced_sommerfeld_coefficient_mJ_per_K2_per_mol_of_atoms": 3.5, "density_g_per_cm3": 17.16, "volume_Å3_per_atom": 14.4, "magnetic_order": "none", "list_of_orders": [{"order": "parallel spins (0.2 μB on Rh)", "energy_meV_per_magnetic_atom": -0.4}, {"order": "no moments", "energy_meV_per_magnetic_atom": 0}], "formation_energy_with_spin_orbit_eV_per_atom": -0.032, "band_gap_with_spin_orbit_eV": 0.0, "states_at_fermi_level_with_spin_orbit_per_eV_per_atom": 1.41, "dimensions_of_bonding": 3, "is_polar": false, "nearest_neighbours_Å": {"Rh–Pt": 2.7, "Rh–Ir": 2.71, "Pt–Pt": 2.73}, "neighbours": {"Rh1": "6 Pt (2 at 2.70 and 4 at 2.75 Å), 2 Ir at 2.71 Å and 4 Rh at 2.72 Å [cuboctahedron]", "Rh2": "1 Ir at 2.71 Å, 4 Rh (2 at 2.72 and 2 at 2.76 Å) and 7 Pt at 2.72 to 2.77 Å [cuboctahedron]", "Ir": "8 Rh at 2.71 Å and 4 Pt at 2.72 Å [cuboctahedron]", "Pt1": "4 Pt at 2.73 Å and 8 Rh (4 at 2.73 and 4 at 2.75 Å) [cuboctahedron]", "Pt2": "8 Rh (2 at 2.70, 4 at 2.72 and 2 at 2.77 Å), 2 Ir at 2.72 Å and 2 Pt at 2.75 Å [cuboctahedron]", "Pt3": "4 Pt (2 at 2.73 and 2 at 2.75 Å) and 8 Rh (6 at 2.74 and 2 at 2.75 Å) [cuboctahedron]"}, "shortest_distances_of_other_pairs_Å": {"Ir–Ir": 3.86}, "lowest_mixture_of_other_formulas": [{"formula": "RhPt", "space_group": "I4_1/amd", "share_of_atoms": 0.667, "formation_energy_eV_per_atom": -0.029, "structure_is_from": "Alexandria"}, {"formula": "Rh2IrPt", "space_group": "P4/mmm", "share_of_atoms": 0.333, "formation_energy_eV_per_atom": -0.05, "structure_is_from": "our own calculations"}], "energy_above_that_mixture_meV_per_atom": 16}, "notes_on_the_results": {"notes": ["This is the lowest state found from 14 collinear starts. The list's distances and energies, per magnetic atom, are from rougher runs with fewer k-points, on the structure relaxed from parallel spins. With the two compared states relaxed and with the full k-points, the lowest of them loses its moments. The atoms that count as magnetic here are all of the Rh and 3/5 of the Pt."]}, "run_times": {"relaxation_and_ground_state": ["The learned potential PET-MAD, first guess at the structure, which DFT may not use (12 atoms): 13 s on 4 vCPUs (AMD EPYC).", "Our DFT code, r²SCAN single point, 18 runs (12 atoms): from 17 s (48 k-points, spin-polarised) to 58 s (189 k-points, spin-polarised, light settings) on 4 vCPUs (Intel Xeon), summing to 11 min.", "Our DFT code, r²SCAN single point, 11 runs: from 7 s (12 atoms, 540 k-points) to 82 s (24 atoms, 150 k-points, spin-polarised, light settings) on 16 vCPUs, summing to 8.3 min.", "Our DFT code, r²SCAN relaxation, 2 runs (12 atoms, 288 k-points, spin-polarised, 5 steps): 29 to 30 s each on 16 vCPUs (Intel Xeon).", "Our DFT code, r²SCAN single point with band energies (12 atoms, 288 k-points, bands at 192 k-points): 17 s on 16 vCPUs (Intel Xeon).", "Our DFT code, r²SCAN single point with density of states (12 atoms, 135 k-points, 1,080-point k-mesh for the density of states): 22 s on 16 vCPUs (AMD EPYC).", "Our DFT code, r²SCAN+SOC single point with density of states (12 atoms, 135 k-points, 1,080-point k-mesh for the density of states): 58 s on 16 vCPUs (Intel Xeon).", "Together these used 3.7 vCPU-hours."]}}